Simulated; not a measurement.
{"formula": "V3SiC", "space_group": "Cmcm", "property": "thermal expansion", "method": {"name": "the quasi-harmonic approximation to first order (Grüneisen's relation), by finite displacements in r²SCAN", "program": "The DFT code for the forces and stresses, with our own scripts for the phonons and their sums", "known_error": "In our test of r²SCAN on 24 metals, mostly elements, the mean coefficient near 300 K was typically 10% from the measured one, and nine in ten were within 27%, while along an axis r²SCAN and PBEsol differed by up to 7 × 10⁻⁶/K in seven metals, and by 17 in a layered one."}, "notes": ["The phonons are frozen waves at 5 special wavevectors, in supercells of up to 40 atoms, with the crystal pulled and pushed by up to 0.8%.", "The modes and the stiffness are kept as at 0 K, so above 300 K a real crystal's coefficient usually rises further than these do.", "The full quasi-harmonic approximation, which lets the crystal soften as it swells and here, as a simplification, takes each frequency as a straight line in the strain, is no surer than the first order.", "The listed modes are at the volume of 0 K, and their Grüneisen parameters are for pressure from all sides. A single mode's is less sure than a group's, above all at a low frequency.", "In a metal the axes are much less sure than their mean.", "Left out are defects, melting and other changes of phase, and any anharmonicity beyond the modes' shift with strain.", "A mean coefficient is over the directions, and at one temperature unless a range is named. The bulk moduli are Reuss's bound. Those at 0 and 300 K are the static lattice's at those temperatures' volumes, so they have only the softening that comes from swelling. The modes are grouped by frequency, and their Grüneisen parameters are weighted by heat capacity. Those, the thermal pressures and any compliances are at the volume of 0 K with zero-point motion, and the mean coefficient is the thermal pressure over three times the modulus there.", "Wavevectors q are in the reciprocal axes of the conventional cell. After ≡ comes the shortest equivalent one."], "caution": "Some of these results are doubtful; see the notes after them.", "values": {"mean_linear_expansion_at_300_K_1e-6_per_K": 7.1, "expansion_by_axis_at_300_K_1e-6_per_K": {"a": -0.2, "b": 15.6, "c": 5.8}, "thermal_pressure_by_axis_at_300_K_MPa_per_K": {"a": 3.6, "b": 5.3, "c": 4.8}, "compliances_at_0_K_per_TPa": {"S11": 4.32, "S22": 5.37, "S33": 2.67, "S12": -2.4, "S13": -0.65, "S23": -0.88}, "mean_linear_expansion_by_temperature_1e-6_per_K": {"100 K": 2.7, "200 K": 5.7, "300 K": 7.1, "400 K": 7.8, "500 K": 8.2, "700 K": 8.6, "1000 K": 9.0, "1300 K": null}, "mean_linear_expansion_from_300_to_1000_K_1e-6_per_K": 8.4, "fully_quasi_harmonic_expansion_at_300_K_1e-6_per_K": 7.3, "electrons_part_of_expansion_1e-6_per_K": 0.2, "mean_gruneisen_parameter_at_300_K": 1.64, "mean_frequency_by_third_of_the_modes_cm-1": {"lowest": 192, "middle": 306, "highest": 554}, "gruneisen_parameter_by_third_of_the_modes": {"lowest": 1.8, "middle": 1.6, "highest": 1.5}, "part_of_mean_expansion_by_third_of_the_modes_1e-6_per_K": {"lowest": 2.9, "middle": 2.4, "highest": 1.6}, "thermal_pressure_at_300_K_MPa_per_K": 4.7, "zero_point_swelling_percent_of_volume": 0.62, "volume_at_300_K_Å3_per_atom": 11.56, "density_at_300_K_g_per_cm3": 5.54, "static_bulk_modulus_GPa": 226, "bulk_modulus_at_0_K_GPa": 221, "bulk_modulus_at_300_K_GPa": 218, "heat_capacity_at_constant_pressure_at_300_K_J_per_K_mol_atoms": 20.1, "specific_heat_at_300_K_J_per_g_K": 0.52, "electrons_part_of_heat_capacity_J_per_K_mol_atoms": 0.4, "calculated_wavevectors": [{"at": "q = (0, 0, 1/2)", "percent_of_zone": 12.5, "modes_as_cm-1_and_gruneisen_parameter": [[95, 1.2], [95, 1.2], [109, 1.1], [109, 1.1], [169, 1.6], [169, 1.6], [225, 1.74], [225, 1.74], [230, 1.82], [230, 1.82], [232, 2.19], [232, 2.19], [252, 1.75], [252, 1.75], [267, 1.47], [267, 1.47], [325, 1.79], [325, 1.79], [383, 1.83], [383, 1.83], [383, 1.87], [383, 1.87], [418, 1.79], [418, 1.79], [610, 1.4], [610, 1.4], [659, 1.17], [659, 1.17], [709, 1.29], [709, 1.29]]}, {"at": "q = (1, 0, 1/2) ≡ (0, 1, 1/2)", "percent_of_zone": 12.5, "modes_as_cm-1_and_gruneisen_parameter": [[113, 2.8], [113, 2.8], [169, 1.4], [169, 1.4], [182, 1.86], [182, 1.86], [204, 1.62], [204, 1.62], [217, 1.92], [217, 1.92], [241, 1.94], [241, 1.94], [259, 1.74], [259, 1.74], [267, 1.45], [267, 1.45], [313, 1.52], [313, 1.52], [389, 1.83], [389, 1.83], [399, 1.7], [399, 1.7], [416, 1.79], [416, 1.79], [592, 1.4], [592, 1.4], [633, 1.14], [633, 1.14], [705, 1.28], [705, 1.28]]}, {"at": "q = (1/4, 1/4, 1/2)", "percent_of_zone": 25.0, "modes_as_cm-1_and_gruneisen_parameter": [[135, 1.5], [135, 1.5], [166, 1.5], [166, 1.5], [202, 1.59], [202, 1.59], [228, 1.73], [228, 1.73], [245, 1.73], [245, 1.73], [257, 1.73], [257, 1.73], [269, 1.43], [269, 1.43], [281, 1.41], [281, 1.41], [325, 1.69], [325, 1.69], [387, 1.82], [387, 1.82], [406, 1.8], [406, 1.8], [415, 1.8], [415, 1.8], [616, 1.36], [616, 1.36], [630, 1.2], [630, 1.2], [703, 1.29], [703, 1.29]]}, {"at": "q = (1/4, 3/4, 1/2)", "percent_of_zone": 25.0, "modes_as_cm-1_and_gruneisen_parameter": [[130, 2.9], [130, 2.9], [170, 1.29], [170, 1.29], [199, 1.44], [199, 1.44], [224, 1.63], [224, 1.63], [232, 1.86], [232, 1.86], [260, 1.56], [260, 1.56], [277, 1.5], [277, 1.5], [291, 1.43], [291, 1.43], [327, 1.59], [327, 1.59], [388, 1.75], [388, 1.75], [401, 1.83], [401, 1.83], [408, 1.81], [408, 1.81], [624, 1.37], [624, 1.37], [636, 1.2], [636, 1.2], [704, 1.29], [704, 1.29]]}, {"at": "q = (1/2, 1/2, 1/2)", "percent_of_zone": 25.0, "modes_as_cm-1_and_gruneisen_parameter": [[147, 2.3], [147, 2.3], [198, 1.78], [198, 1.78], [221, 1.68], [221, 1.68], [245, 1.46], [245, 1.46], [252, 1.38], [252, 1.38], [273, 1.42], [273, 1.42], [282, 1.35], [282, 1.35], [308, 1.47], [308, 1.47], [335, 1.43], [335, 1.43], [390, 1.78], [390, 1.78], [406, 1.82], [406, 1.82], [423, 1.78], [423, 1.78], [609, 1.19], [609, 1.19], [637, 1.34], [637, 1.34], [699, 1.29], [699, 1.29]]}]}, "structure": {"cell": {"a": 3.046, "b": 9.691, "c": 7.759}, "sites": [["V", "4c", 0, 0.0475, 0.25], ["V", "8f", 0, 0.3656, 0.0499], ["Si", "4c", 0, 0.7464, 0.25], ["C", "4a", 0, 0, 0]], "relaxed_in": "r²SCAN", "starting_structure": "a calculated one, made by putting other elements into a structure from the Materials Project or the Crystallography Open Database and relaxing it with the learned potential PET-OMat"}, "ground_state": {"method": "r²SCAN", "program": "dft", "energy_above_hull_meV_per_atom": 26, "magnetic_order": "none"}, "notes_on_the_results": {"notes": ["As a check, a set that samples the zone more coarsely (3 special wavevectors, in supercells of up to 20 atoms) gives a mean coefficient of 7.1 × 10⁻⁶/K and a mean Grüneisen parameter of 1.64, both at 300 K. Along an axis the two sets' coefficients differ by up to 0.7 × 10⁻⁶/K. Both sets were chosen by the learned potential PET-MAD, which gives 7.9 × 10⁻⁶/K for the mean coefficient at 300 K, on a structure that the potential relaxed and DFT didn't.", "By 1300 K its length along an axis has changed by over 1.7%, beyond which this first-order theory isn't trusted. At face value, and if the crystal stays solid, its mean coefficient is 9.2 × 10⁻⁶/K at 1300 K, which isn't counted as a result.", "In the coarser set of wavevectors, the Grüneisen parameters of the groups of modes differ by up to 0.04, and their mean frequencies by up to 1%.", "No mode at these wavevectors has a negative Grüneisen parameter.", "In DFT the crystal has no imaginary mode at the wavevectors that were calculated for these numbers, near the volume that zero-point motion gives it. The electrons are smeared by 0.25 eV, which can hide an instability that comes from states near the Fermi level. The crystal is stable throughout the zone in the learned potential PET-MAD, on a structure that the potential relaxed and DFT didn't. But in the learned potentials PET-OMAD and PET-OMat, which relax the structure in place of DFT, the crystal has imaginary modes of 47i and 51i cm⁻¹ at rest or under a slight strain. None of the distortions that DFT tried, which a separate search in learned potentials chose and which were frozen in with nothing relaxed, lowers its energy by as much as 0.3 meV per atom. If it has a very soft mode after all, so few wavevectors miss what that adds.", "A separate calculation of its harmonic spectrum, by frozen waves, found no imaginary mode at its own wavevectors.", "The remaining notes are on the crystal's structure and ground state.", "The crystal lies 26 meV per atom above another structure of this formula, one built by analogy with a form of Ce₃SiC, in space group Pnma."]}, "run_times": {"this_property": ["The learned potential PET-OMAD, relaxation, and quasi-harmonic phonons in supercells (10-atom unit cell): 3.1 min on 4 vCPUs (AMD EPYC).", "The learned potential PET-MAD, relaxation, and quasi-harmonic phonons in supercells (10-atom unit cell): 4.4 min on 4 vCPUs (AMD EPYC).", "The learned potential PET-OMat, relaxation, and quasi-harmonic phonons in supercells (10-atom unit cell): 3.3 min on 4 vCPUs (AMD EPYC).", "The learned potential PET-MAD, search for soft phonons and shears in small supercells, with nothing relaxed (10-atom unit cell, 6 irreducible q-points): 29 s on 4 vCPUs (AMD EPYC).", "The learned potential PET-OMat, search for soft phonons and shears in small supercells, with nothing relaxed (10-atom unit cell, 6 irreducible q-points): 20 s on 4 vCPUs (AMD EPYC).", "r²SCAN single point, 217 runs: from 7 s (20 atoms, 480 k-points) to 4.1 min (40 atoms, 80 k-points) on 16 vCPUs, summing to 3.8 h.", "r²SCAN single point, 24 runs (10 atoms, 576 k-points): 22 to 27 s each on 4 vCPUs (Intel Xeon), summing to 10 min.", "Together these used 62 vCPU-hours."]}}